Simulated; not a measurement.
{"formula": "Cs2NaCaF6", "space_group": "Fm-3m", "property": "Bader charges", "method": {"name": "r²SCAN, with Bader's analysis of the density", "program": "our DFT code", "known_error": "In our tests on over 100 crystals, our DFT code's and VASP's mean charges of an element differed by 0.01 e in the median, and by about 0.3 e at most, in perchlorates, where our DFT code's match a calculation with all the electrons."}, "notes": ["A Bader charge is not an oxidation state: in a salt it's usually smaller, and in an alloy it also counts how the atoms share the space.", "Our own script averages the atoms' charges, and gives any maximum of the density on a bond between two like atoms of a non-metal or metalloid to those atoms.", "Electrons between the atoms, as in an electride, count as an atom's unless the density has a maximum there.", "The remaining notes are on the crystal's structure and ground state.", "r²SCAN can give a metal moments that are too large, or that the real one lacks, and can choose the wrong order."], "caution": "The crystal's structure or ground state is in some doubt; see the notes after the results.", "structure": {"cell": {"a": 9.03}, "sites": [["Cs", "8c", 0.25, 0.25, 0.25], ["Na", "4a", 0, 0, 0], ["Ca", "4b", 0.5, 0.5, 0.5], ["F", "24e", 0.2525, 0, 0]], "relaxed_in": "r²SCAN", "starting_structure": "a calculated one from the Alexandria database"}, "values": {"mean_charges_e": {"Cs": 0.92, "Na": 0.9, "Ca": 1.65, "F": -0.73}, "mean_basin_volumes_Å3": {"Cs": 33.0, "Na": 7.8, "Ca": 11.3, "F": 16.5}}, "ground_state": {"method": "r²SCAN", "program": "our DFT code", "energy_above_hull_meV_per_atom": 75, "magnetic_order": "ferromagnetic", "kind_of_order_is_decided_in_this_method": false}, "notes_on_the_results": {"notes": ["The remaining notes are on the crystal's structure and ground state.", "The magnetic order is undecided, since the lowest states are too close to rank with confidence.", "The crystal's carriers and moments are those of holes in its anions' p bands. A functional without exact exchange spreads such holes too far, and so can a hybrid on the same symmetric structure. A real crystal would probably trap them, on single anions or in bonds between two, and not be a magnetic metal."]}, "run_times": {"this_property": ["Our DFT code, r²SCAN single point with Bader charges (10 atoms, 8×8×8 k-mesh, spin-polarised): 36 s on 4 vCPUs (Intel Xeon)."]}}